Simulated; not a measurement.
{"formula": "La2Ag3ZnGa4", "space_group": "P-4m2", "property": "Bader charges", "method": {"name": "r²SCAN, with Bader's analysis of the density", "program": "our DFT code", "known_error": "In our tests on over 100 crystals, our DFT code's and VASP's mean charges of an element differed by 0.01 e in the median, and by about 0.3 e at most, in perchlorates, where our DFT code's match a calculation with all the electrons."}, "notes": ["Sites are numbered by element in the order of the structure's list, and are given only where an element's atoms differ by 0.05 e or more.", "A Bader charge is not an oxidation state: in a salt it's usually smaller, and in an alloy it also counts how the atoms share the space.", "Our own script averages the atoms' charges, and gives any maximum of the density on a bond between two like atoms of a non-metal or metalloid to those atoms.", "Electrons between the atoms, as in an electride, count as an atom's unless the density has a maximum there."], "values": {"mean_charges_e": {"La": 1.56, "Ag": -0.75, "Zn": -0.18, "Ga": -0.17}, "charges_of_unlike_sites_e": {"Ag1": -0.62, "Ag2": -0.82, "Ga1": -0.03, "Ga2": -0.03, "Ga3": -0.31}, "mean_basin_volumes_Å3": {"La": 23.3, "Ag": 22.4, "Zn": 17.9, "Ga": 19.1}}, "structure": {"cell": {"a": 4.407, "c": 10.725}, "sites": [["La", "2g", 0, 0.5, 0.2473], ["Ag", "1a", 0, 0, 0], ["Ag", "2g", 0, 0.5, 0.632], ["Zn", "1b", 0.5, 0.5, 0], ["Ga", "1c", 0.5, 0.5, 0.5], ["Ga", "1d", 0, 0, 0.5], ["Ga", "2g", 0, 0.5, 0.8695]], "relaxed_in": "r²SCAN", "starting_structure": "a calculated one from the Alexandria database"}, "ground_state": {"method": "r²SCAN", "program": "our DFT code", "energy_above_hull_meV_per_atom": 63, "magnetic_order": "none"}, "run_times": {"this_property": ["Our DFT code, r²SCAN single point with Bader charges (10 atoms, 432 k-points): 45 s on 4 vCPUs (AMD EPYC)."]}}